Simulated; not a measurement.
{"formula": "K2LiScCl6", "space_group": "P2_1/c", "property": "band gap", "method": {"name": "HSE06, without phonons or spin–orbit coupling, but for the values that name the coupling", "program": "dft"}, "caution": "The crystal's structure or ground state is in some doubt; see the notes after the results.", "structure": {"cell": {"a": 6.922, "b": 7.035, "c": 12.066, "beta": 124.83}, "sites": [["K", "4e", 0.237, 0.0483, 0.7494], ["Li", "2a", 0, 0, 0], ["Sc", "2d", 0.5, 0, 0.5], ["Cl", "4e", 0.179, 0.2048, 0.4679], ["Cl", "4e", 0.2665, 0.7118, 0.4699], ["Cl", "4e", 0.3146, 0.0057, 0.2532]], "relaxed_in": "r²SCAN+rVV10", "starting_structure": "a calculated one from the Alexandria database"}, "values": {"band_gap_eV": 5.54, "gap_type": "direct", "valence_top_at": "Γ", "conduction_bottom_at": "Γ", "least_direct_gap_eV": 5.54, "band_gap_with_spin_orbit_eV": 5.53}, "ground_state": {"method": "r²SCAN+rVV10", "program": "dft", "energy_above_hull_meV_per_atom": 0, "band_gap_eV": 4.39, "magnetic_order": "none"}, "notes_on_the_results": {"notes": ["The gap with spin–orbit coupling is HSE06's, less the 0.01 eV that the coupling takes from the gap in r²SCAN on this structure.", "The remaining notes are on the crystal's structure and ground state.", "Learned potentials relaxed some other structures of this formula and put them higher, and DFT didn't calculate them, so one may still be lower."], "on_the_method": {"known_error": "In our tests on ten ionic halides to which it gave 4 to 6 eV, HSE06 was 1.1 to 2.6 eV narrower than the measured band gap."}}, "run_times": {"this_property": ["HSE06 single point with band energies (20 atoms, 12 k-points, bands at 7 k-points): 37 s on 16 vCPUs (Intel Xeon).", "r²SCAN single point (20 atoms, 24 k-points): 23 s on 4 vCPUs (Intel Xeon).", "r²SCAN single point (20 atoms, 90 k-points): 19 s on 16 vCPUs (Intel Xeon).", "r²SCAN single point with band energies, 2 runs (20 atoms, 24 k-points): 13 s (bands at 31 k-points) and 14 s (bands at 69 k-points) on 16 vCPUs (Intel Xeon).", "r²SCAN+SOC single point with band energies (20 atoms, 24 k-points, with a search for the band edges over many further k-points): 29 s on 16 vCPUs (Intel Xeon).", "Together these used 31 vCPU-minutes.", "Of these, the runs added for a study of the band edges with spin–orbit coupling (methods run: r²SCAN, r²SCAN+SOC) used 22 vCPU-minutes.", "A calculation may also rest on runs that weren't added for it."]}}